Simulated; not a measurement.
{"step": "MoO(OH)Cl2* → MoO2Cl2* + H*", "face": "Mo₃Si(110)", "about": "Part of a network of reactions for the thermal atomic layer deposition of Mo3Si on itself. The slab was cut from the crystal at rev-vdW-DF2's lattice (a = 4.891 Å), and is 6.7 Å thick, with its lowest 44% of atoms held and Si outermost. In rev-vdW-DF2 it had the lowest surface energy of 15 endings of 5 low-index faces that aren't polar, each in its smallest cell, at chemical potentials midway between those of the film's equilibria with its two neighbouring solids. In rev-vdW-DF2's tests of this slab with Cl, CO and an adatom, a finer k-mesh than the energies' moved an energy of adsorption by up to 0.008 eV (0.5%), a wider cell (where the site was the same) by 0.005 eV (0.3%), and more held layers by 0.05 eV (3.1%), where the percentages are of those energies' mean size.", "method": "Plane-wave PAW DFT in our DFT code. rev-vdW-DF2 made the structures and vibrations, from starts that learned potentials proposed, and r²SCAN+rVV10, optB88-vdW and RPBE are single points on those structures. optB88-vdW is close kin to rev-vdW-DF2, so their agreement shows little, and RPBE has no dispersion, so it binds large fragments too weakly. A star marks what is adsorbed. Each fragment is alone in its cell on a clean face, where a film that grows is crowded and rough. Energies are electronic, with no zero-point energy unless they say so. The slab is Mo48Si24, with its lowest 32 atoms held, in a cell of 1.35 nm² by 25 Å, with a dipole correction. Its k-mesh is 2×2 shifted for structures and 3×3 shifted for energies, which are extrapolated from a Gaussian smearing of 0.2 eV. Each energy had a search for lower electronic states. rev-vdW-DF2's also tested for a magnet, and the other methods have spin only where it found one. Wavenumbers are with the slab held still, so by the reduced mass the stretch of a bond to one of its atoms is too low, by up to about half where that atom is much the lighter. Reactants and products are each at their lowest found, and apart, from runs that aren't among those timed here. For a metal complex that any cycle doses, a whole silane, H2, O2, O3 and N2O, that is only among the forms in which it lands from the gas. Atoms count as bonded within 1.22 times the sum of their covalent radii plus 0.1 Å, and hollows of different stacking aren't told apart.", "search": "The learned potential PET-MAD began 18 scans and 40 guesses with the bonds half made, and refined the lowest, which it also tried at 24 other places. Another learned potential climbed from 32 copies of the lowest tops. DFT tried 4 of the lowest paths, and a lower one may exist. Moves between sites and conformers are taken to be faster than the step. One calculator jumped between all these structures, which is the likely cause of any warning on its trajectory's energy.", "known_errors": ["Against 15 barriers of small molecules on Ru, Rh, Ir and NiAl, derived from measurements (three are those of functionals that match molecular beams, one of them RPBE), the mean absolute error was 0.41 eV (46% of the mean size) in rev-vdW-DF2, 0.50 (55%) in r²SCAN+rVV10, 0.35 (39%) in optB88-vdW and 0.16 (18%) in RPBE. On average rev-vdW-DF2 put the 7 from the gas 0.56 eV (77%) too low, the 5 splittings on the surface 0.29 eV (31%) too low and the 3 recombinations 0.28 eV (22%) too high. In rev-vdW-DF2, 29 differences between them of over 0.2 eV (0.87 on average) were 58% off, and 86% had the right sign. So rev-vdW-DF2 missed our pass mark (0.2 eV and 25%, with differences under 50% off and 85% right in sign). RPBE met it. Trends between faces are barely tested. No measured case had a halogen, a precursor or a large ligand, or was on Mo or a silicide.", "In all 26 whole reactions that were checked against tabulated enthalpies (of metal halides, carbonyls and RuO₄), all four methods put the way from the gaseous precursor to the film too far uphill, by a mean 1.6 to 1.9 eV a molecule (47% to 57% of the mean size). Their spread doesn't show this error, and how it's shared among the steps is unknown.", "A random 162 steps were searched again on PET-MAD alone, about three times as hard and from another seed. In rev-vdW-DF2 its top was over 0.1 eV lower (about 14% of a typical barrier) in 24, and that much higher in 11. Only 10 of the lower ones were converged saddles that lead to the products, and those were at most 0.5 eV lower.", "As a test of the program alone, VASP made r²SCAN+rVV10 single points on the same structures for 1099 steps of smaller fragments without spin. Its barriers differed from our DFT code's by a mean 0.004 eV (0.6% of their mean size), and by at most 0.03."], "outcome": "The top is a saddle that was converged on DFT's forces, with a negative curvature along its mode. DFT relaxations from its two sides gave the structures before and after it. Those could stop at 0.05 eV/Å, so either may be a shelf and no true minimum.", "top_above_the_reactants_eV": {"rev-vdW-DF2": 1.16, "r²SCAN+rVV10": 1.34, "optB88-vdW": 1.08, "RPBE": 0.96, "range": "0.38 eV, 33% of their mean size (0.26 eV without RPBE)"}, "reaction_energy_eV": {"rev-vdW-DF2": 0.02, "r²SCAN+rVV10": 0.07, "optB88-vdW": 0.04, "RPBE": 0.32, "range": "0.30 eV, 267% of their mean size (0.05 eV without RPBE)", "signs": "too near zero to tell"}, "rates": {"about": "By transition-state theory, at kT/h over the highest in free energy of the top and the two sides, with no tunnelling, diffusion or count of equivalent paths. Where two fragments meet, a constant is per site, and is to be multiplied by both coverages. The adsorbate's atoms vibrate harmonically on a rigid slab, with imaginary modes and those under 50 cm⁻¹ raised to that, which understates the entropy of what is loosely bound.", "°C": [200, 300, 400], "forward": {"rev-vdW-DF2_zero_point_change_to_the_top_eV": -0.18, "rev-vdW-DF2_prefactor_over_the_top_at_300_°C_per_s": "1.3e+13", "log10_rate_constant_per_s": {"rev-vdW-DF2": [2.6, 4.5, 5.8], "r²SCAN+rVV10": [0.7, 2.9, 4.4], "optB88-vdW": [3.4, 5.2, 6.4], "RPBE": [4.8, 6.3, 7.3], "range": [4.1, 3.4, 2.9], "range_without_RPBE": [2.7, 2.3, 2.0]}}, "backward": {"rev-vdW-DF2_zero_point_change_to_the_top_eV": -0.08, "rev-vdW-DF2_prefactor_over_the_top_at_300_°C_per_s": "4.0e+13", "log10_rate_constant_per_s": {"rev-vdW-DF2": [2.2, 4.3, 5.7], "r²SCAN+rVV10": [0.8, 3.1, 4.8], "optB88-vdW": [3.3, 5.1, 6.5], "RPBE": [7.6, 8.7, 9.5], "range": [6.8, 5.6, 4.7], "range_without_RPBE": [2.5, 2.0, 1.7]}}}, "in_rev-vdW-DF2": {"apart": {"MoO(OH)Cl2*": "Mo to 3 Mo and 2 Si; Cl to 1 Mo; O to 1 Si; O to 1 Mo and 1 Si", "MoO2Cl2*": "Mo to 3 Mo and 3 Si; Cl to 1 Mo (×2); O to 1 Mo and 1 Si (×2)", "H*": "H to 3 Mo"}, "along_the_path": {"before": {"eV_against_the_top_on_the_structures_mesh": -0.66, "parting_O4–H5_Å": 0.97, "bonded": "Mo to 2 Mo and 1 Si; Cl to 1 Mo; O to 1 Mo (×2)"}, "top": {"eV_against_the_top_on_the_structures_mesh": 0.0, "parting_O4–H5_Å": 1.32, "bonded": "Mo to 2 Mo and 1 Si; Cl to 1 Mo; O to 1 Mo (×2); H to 1 Si"}, "after": {"eV_against_the_top_on_the_structures_mesh": -0.77, "parting_O4–H5_Å": 2.58, "bonded": "Mo to 2 Mo and 1 Si; Cl to 1 Mo; O to 1 Mo (×2); H to 1 Si"}}, "at_the_top": {"bonds_to_the_slab_Å": {"Mo1–Si(s)": [2.34], "Mo1–Mo(s)": [2.9, 3.01], "Cl2–Mo(s)": [2.51], "O4–Mo(s)": [2.09], "H5–Si(s)": [1.74], "O6–Mo(s)": [2.0]}, "own_bonds_Å": {"Mo1–Cl2": 2.75, "Mo1–Cl3": 2.29, "Mo1–O4": 1.9, "Mo1–O6": 1.82}, "bader_charge_e": -1.49, "bader_charges_e": {"Mo1": 1.43, "Cl2": -0.58, "Cl3": -0.51, "O4": -0.97, "H5": 0.08, "O6": -0.94}, "work_function_eV": {"clean": 4.7, "with_it": 5.29}, "d_band_centre_of_the_bonded_atoms_when_clean_eV": -0.28, "largest_move_of_a_slab_atom_Å": 0.27, "wavenumbers_cm-1": "1364i 46 64 93 115 127 154 215 224 235 316 381 410 440 624 676 705 1082", "structure_Å": "Mo1 0.00 0.00 1.84; Cl2 2.43 -1.26 2.01; Cl3 0.75 1.21 3.64; O4 -1.69 0.85 1.59; H5 -2.70 0.04 1.34; O6 -0.61 -1.69 1.54; Mo(s) -0.55 -1.88 -0.45; Mo(s) -1.29 1.31 -0.40; Si(s) 1.21 0.58 -0.08; Mo(s) 2.70 -1.55 -0.47; Si(s) -3.09 -1.03 0.02"}}, "run_times": ["a search for a fragment's poses with the learned potential PET-MAD (78 atoms): 597 s on 16 vCPUs (AMD EPYC).", "a search for a step's saddles with the learned potential PET-MAD (78 atoms): 901 s on 16 vCPUs (AMD EPYC).", "rev-vdW-DF2 search for a saddle and its ends in our DFT code, with the learned potential PET-MAD choosing the steps, 2 runs (78 atoms): 721 to 1,464 s each on 16 vCPUs (AMD EPYC).", "rev-vdW-DF2 relaxation of a slab in our DFT code (72 atoms): 31 s on 16 vCPUs (AMD EPYC).", "rev-vdW-DF2 single point on a slab in our DFT code, with a search for lower electronic states, 3 runs (72 to 78 atoms): 15 to 479 s each on 16 vCPUs (AMD EPYC).", "r²SCAN+rVV10 single point on a slab in our DFT code, with a search for lower electronic states, 2 runs (72 to 78 atoms): 108 to 194 s each on 16 vCPUs (AMD EPYC).", "optB88-vdW single point on a slab in our DFT code, with a search for lower electronic states, 2 runs (72 to 78 atoms): 43 to 52 s each on 16 vCPUs (AMD EPYC).", "RPBE single point on a slab in our DFT code, with a search for lower electronic states, 2 runs (72 to 78 atoms): 35 to 55 s each on 16 vCPUs (AMD EPYC).", "searches for saddles and their ends with a learned potential, and not DFT (78 atoms): 14 s on one shared H100.", "rev-vdW-DF2 force constants of an adsorbate by finite differences in our DFT code (78 atoms): 781 s on 16 vCPUs (AMD EPYC)."]}